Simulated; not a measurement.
{"formula": "GeAsSe", "space_group": "C2/m", "property": "doping limits", "method": {"name": "r²SCAN+rVV10 supercells of the charged native defects, at one k-point, corrected for their size, and set against HSE06's band edges", "program": "VASP 6.6.1, with our DFT code for the band edges and the permittivity, and pydefect 0.10.1 for the correction", "known_error": "Where two crystals' limits differed by 0.75 eV or more, the one with the lower value had reached the higher measured carrier density in 26 of 26 p-type pairs, mostly against three oxides, and 36 of 47 n-type ones, and in wide gaps the limits can be too hopeful by 0.7 eV or more."}, "notes": ["The limits are from vacancies of Ge, As and Se; the vacancy of a whole As₂ group; interstitial Ge, As and Se; the antisites Ge on As, Ge on Se, As on Ge, As on Se, Se on Ge and Se on As. Net charges are in brackets, with any spin. The elements' usual charges are no guide here, so each is taken with its electrons paired at growing charges of both signs, up to one that is too great for it, and beyond 4 only as far as its ions' full charges lead. Unpaired electrons are tried where one of those states has a level for them. A listed state needn't be the defect's stable one anywhere in the gap, and at a high charge may include carriers that the host traps beside it. A defect that rebuilds its bonds in a way that wasn't calculated may cost less, which would make a limit too hopeful. No group was calculated as an interstitial. The supercell has 48 atoms, and its images lie 10.2 Å apart. There, at one mean-value k-point, away from Γ, VASP relaxed 159 defect structures with PBEsol, and then, with r²SCAN+rVV10, each defect's best at each charge that it held. A relaxation stops, often at its first step in the second functional, once it is predicted to gain under 4 meV more in the first or 8 meV in the second, and that gain is counted. One that runs out of steps may have up to 50 meV left. The size correction (after Kumagai and Oba) uses a static permittivity of 8.3 to 14.9 by axis.", "A limit is the Fermi level at which the first of these native defects costs nothing, and says nothing of whether a dopant dissolves or is shallow."], "caution": "The crystal's structure or ground state is in some doubt; see the notes after the results.", "structure": {"cell": {"a": 11.511, "b": 3.84, "c": 6.773, "beta": 93.78}, "sites": [["Ge", "4i", 0.0514, 0, 0.2916], ["As", "4i", 0.4003, 0, 0.9192], ["Se", "4i", 0.1454, 0, 0.6151]], "relaxed_in": "r²SCAN+rVV10", "starting_structure": "a calculated one from the Alexandria database"}, "values": {"host_band_gap_eV": 1.08, "p_type_limit_above_valence_band_eV": -0.11, "n_type_limit_below_conduction_band_eV": -0.27, "growth_for_these_limits": "the best for each doping"}, "ground_state": {"method": "r²SCAN+rVV10", "program": "our DFT code", "energy_above_hull_meV_per_atom": 59, "magnetic_order": "none"}, "notes_on_the_results": {"notes": ["Aligned by the mean electrostatic potential, HSE06's valence-band top lies 0.22 eV below r²SCAN+rVV10's, and its conduction-band bottom 0.20 eV above r²SCAN+rVV10's, whose gap is 0.66 eV with the supercell's settings. The chemical potentials are bounded by the crystal's competing phases, calculated in our DFT code with r²SCAN+rVV10 at 0 K. Any lower form of its own formula is ignored. These energies put the crystal 36 meV per atom above its competing phases of other formulas, so it is taken as level with them, which narrows the chemical potentials' range or fixes them.", "p-type limit: −0.11 eV, counted from the valence-band top into the gap, and so inside the band. Only with the Fermi level there would Se on As (+) cost nothing. By HSE06's edges that is too near the edge to tell whether p-type doping is hindered. This is with chemical potentials, counted from the elements at 0 K, of 0.00 eV for Ge, −0.09 eV for As and −0.45 eV for Se, in equilibrium with elemental Ge, solid GeAs₂ from the Materials Project and solid GeSe₂ from the Materials Project.", "In that growth, with the Fermi level at the valence-band top, the formation energies, in the order in which the donors would pin it, are 0.11 eV for Se on As (+), 0.65 eV for interstitial Ge (2+), 0.39 eV for As on Se (+), 1.60 eV for interstitial As (3+), 0.75 eV for As on Ge (+), 1.83 eV for interstitial As (2+, spin 1/2), 2.07 eV for interstitial Se (2+), 1.50 eV for interstitial As (+), 1.54 eV for the As vacancy (+), 1.82 eV for interstitial Se (+, spin 1/2) and 2.10 eV for Se on Ge (+, spin 1/2). Where a defect costs more at a greater charge, by these energies it never takes that charge with the Fermi level in the gap. Se on As (+) has 1 As at 2.49 Å and 2 Ge at 2.55 Å, where As had 2 Ge at 2.48 Å and 1 As at 2.48 Å.", "n-type limit: −0.27 eV, counted from the conduction-band bottom into the gap, and so inside the band. Only with the Fermi level there would the Ge vacancy (4−) and Ge on As (−) cost nothing. By HSE06's edges that is too near the edge to tell whether n-type doping is hindered. This is with chemical potentials, counted from the elements at 0 K, of −0.08 eV for Ge, −0.05 eV for As and −0.41 eV for Se, in equilibrium with solid GeAs₂ from the Materials Project and solid GeSe₂ from the Materials Project.", "In that growth, with the Fermi level at the conduction-band bottom, the formation energies, in the order in which the acceptors would pin it, are 1.07 eV for the Ge vacancy (4−), 0.27 eV for Ge on As (−), 1.20 eV for As on Ge (4−, spin 1/2), 0.94 eV for Se on As (3−), 1.87 eV for As on Ge (5−), 1.58 eV for Se on Ge (4−), 1.68 eV for the Se vacancy (4−), 2.29 eV for the As₂ vacancy (5−, spin 1/2), 0.49 eV for As on Se (−), 2.61 eV for Se on Ge (5−, spin 1/2), 0.54 eV for As on Ge (−), 1.12 eV for the Se vacancy (2−), 1.15 eV for the As vacancy (2−, spin 1/2), 1.87 eV for the As vacancy (3−), 3.83 eV for Se on Ge (6−), 1.34 eV for the As₂ vacancy (2−), 2.23 eV for the Ge vacancy (3−, spin 1/2), 1.64 eV for Se on Ge (2−), 0.95 eV for the Se vacancy (−, spin 1/2), 1.94 eV for the Ge vacancy (2−), 1.00 eV for Se on As (−), 1.04 eV for the As vacancy (−), 2.23 eV for interstitial Se (2−), 1.38 eV for interstitial As (−), 1.60 eV for the As₂ vacancy (−, spin 1/2), 1.71 eV for Se on Ge (−, spin 1/2), 2.28 eV for the Ge vacancy (−, spin 3/2) and 2.35 eV for interstitial Se (−, spin 1/2). Where a defect costs more at a greater charge, by these energies it never takes that charge with the Fermi level in the gap. Around the Ge vacancy (4−), one As atom nearby moves 1.4 Å towards the site, and then has 1 Se at 2.44 Å, 1 Ge at 2.54 Å and 1 As at 2.63 Å.", "The Ge vacancy (2+), the Ge vacancy (+), the As vacancy (3+), the As vacancy (2+), the Se vacancy (2+), the Se vacancy (+), the As₂ vacancy (2+), the As₂ vacancy (+), interstitial Ge (4+), interstitial Ge (3+), interstitial Se (4+), interstitial Se (3+), Ge on As (+), Ge on Se (2+), Ge on Se (+), As on Ge (3+), As on Ge (2+), As on Se (3+), As on Se (2+), Se on Ge (2+), Se on As (3+) and Se on As (2+) are left out, since each doesn't hold that charge here, and takes electrons from the valence band or from distant atoms. The As₂ vacancy (4−), interstitial Ge (2−), interstitial Ge (4−), interstitial As (3−), interstitial Se (4−), Ge on As (3−), Ge on As (2−), Ge on Se (2−), Ge on Se (−), As on Ge (3−), As on Ge (7−), As on Se (3−) and As on Se (2−) are left out, since each doesn't hold that charge here, and gives electrons to the conduction band or to distant atoms. Whether a defect holds a charge was tested only in PBEsol or r²SCAN, so a state that is left out might be held with the Fermi level between r²SCAN's band edge and HSE06's. Both limits lie beyond r²SCAN's own band edges, so such a state could pin the Fermi level sooner. A hole or an electron in a wide orbital that is made of a band's own states is taken to move with that band's edge from r²SCAN to HSE06. The formation energies above include that change, which is 0.22 eV for interstitial As (2+, spin 1/2), 0.45 eV for interstitial Se (2+), 0.22 eV for interstitial Se (+, spin 1/2), 0.22 eV for Se on Ge (+, spin 1/2), 0.40 eV for the As vacancy (3−), 0.40 eV for the Se vacancy (4−), 0.40 eV for the As₂ vacancy (5−, spin 1/2), 0.20 eV for As on Ge (4−, spin 1/2), 0.40 eV for Se on Ge (6−), 0.20 eV for Se on Ge (5−, spin 1/2), 0.40 eV for Se on As (−) and 0.40 eV for Se on As (3−).", "The remaining notes are on the crystal's structure and ground state.", "The crystal lies 59 meV per atom above another structure of this formula, a measured one (COD 1524563) in space group Pnna.", "At its size, the gap in r²SCAN+rVV10 is typically 20 to 40% too narrow, by our tests, and can be under half the real one."]}, "run_times": {"this_property": ["Our DFT code, r²SCAN single point, 2 runs (6 atoms): 5 s (60 k-points) and 12 s (288 k-points) on 4 vCPUs (AMD EPYC).", "Our DFT code, r²SCAN single point with band energies (6 atoms, 162 k-points, bands at 235 k-points): 8 s on 16 vCPUs (AMD EPYC).", "Our DFT code, r²SCAN single point with band energies, 3 runs (6 atoms): from 8 s (162 k-points, bands at 15 k-points) to 12 s (162 k-points, bands at 50 k-points) on 4 vCPUs (AMD EPYC), summing to 30 s.", "Our DFT code, HSE06 single point with band energies (6 atoms, 108 k-points, bands at 6 k-points): 99 s on 16 vCPUs (AMD EPYC).", "Our DFT code, r²SCAN DFPT Γ-point phonons, permittivity and Born charges with their ground state (6 atoms, 288 k-points, further k-points of its own for the field's response): 87 s on 16 vCPUs (AMD EPYC).", "pydefect, finite-size charge corrections, 207 runs: 2 to 3 s each on 4 vCPUs (AMD EPYC), summing to 9.2 min.", "Its runs, timed or not, include those on the perfect crystal, and any on an element, but not those behind its hull of competing phases."]}}